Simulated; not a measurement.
{"title": "A matched pair for the selective deposition of ZrO₂: Zr(NMe₂)₄, with Hacac as the inhibitor, on Cu(111) and on SiO₂", "precursor": "Zr(NMe₂)₄ [tetrakis(dimethylamido)zirconium]", "inhibitor": "Hacac [acetylacetone (enol)]", "co-reactant": "H₂O [water]", "series": ["Selective deposition: each precursor, after Hacac [acetylacetone (enol)], on two surfaces. The first is bare Cu(111), and the second is amorphous SiO₂ with 4.1 OH per nm²", "Selective deposition: Zr(NMe₂)₄ [tetrakis(dimethylamido)zirconium], after each inhibitor, on two surfaces. The first is bare Cu(111), and the second is amorphous SiO₂ with 4.1 OH per nm²"], "method": "Plane-wave PAW DFT, on periodic slabs. Learned potentials quenched any glass and proposed the poses and paths, and r²SCAN+rVV10 refined the lowest, so it gives the structures, bond lengths and charges. The other functionals' energies are single points on those structures, with hybrids only where the slab has a gap. A lower pose or path may exist, and only a few sorts of first reaction were searched. On a layer those were up to three sorts at what is left of the surface, and one attack on the inhibitor.", "known_errors": "Such calculations failed our test of whether they predict a measured selectivity. A kinetic rule, which we fixed beforehand, turned their energies into a call of growth on one surface, on the other, or with no selectivity. It was right for 22 of 50 published cases (44%), where always saying “no selectivity” is right for 25. Of the 25 selective cases it got 6 and had 3 backwards, and it called 9 of the other 25 selective. Where all the functionals agreed it was right for 19 of 38. On 24 further cases it got 11, as does that same guess. This tests the slabs, the energies and that rule together, and says nothing of any one energy's accuracy. The simpler comparisons of rates that are given here weren't tested themselves, and neither they nor the methods' agreement should be read as a forecast of whether or where a film grows. Each surface is one small, ideal patch, which is taken to stay as it is. A rate is that of the most reactive site that was found, however scarce, so a face with few such sites can seem as reactive as one with many. Steps, grain boundaries, dirt, later reactions, the precursor's decomposition in the gas and the growth of nuclei are left out, so a ratio of first steps' rates isn't a film's selectivity. This method's transition states missed our check against measurements: r²SCAN+rVV10 put 18 of 19, mostly of small molecules on silicon and metals, lower against the gas than experiments do, and was off by 0.38 eV on average (76% of their mean size, or 3.7 decades in a rate at 250 °C), and rev-vdW-DF2 by 0.30 eV (59%). A second check judged r²SCAN+rVV10's mean errors by pass marks that we fixed beforehand. Its measurements are mostly of small molecules, and its desorptions mostly of weakly bound ones, near 200 K. The 55 free-energy barriers to desorption from metals were 22% off, mostly too high, which passes, but is no better than guessing one value for all (rev-vdW-DF2 was 30% off, mostly too low, and misses). Without Au and Ag r²SCAN+rVV10's error is 32%, which would miss. The 31 on bare oxides and graphite were 18% off, which passes (rev-vdW-DF2 was 29% off, and misses). The 20 prefactors of desorption were 1.5 decades off, mostly too high, which only just passes, but is no better than guessing one value for all. The 16 free-energy barriers to a first reaction on metals were 26% off, mostly too low, which misses (rev-vdW-DF2 was 26% off, mostly too low, and misses). The 14 free-energy barriers to a layer's decomposition on metals were 51% off, mostly too high, which misses, and is no better than guessing one value for all (rev-vdW-DF2 was 50% off, and misses). The worst was four times too high, in a perfect layer that left its fragments no free site, and 3 more layers gave no value. The 10 chances that a precursor reacts at a collision were 4.2 decades off, too high in 8, which misses, and is no better than guessing one value for all (rev-vdW-DF2 was 4.0 decades off, too high in 8, and misses). About half of those references are our estimates from the dose that saturates a face, whereas the calculation is for its best site. The 12 chances that H₂ or CH₄ reacts at a collision with a metal were 1.6 decades off, too high in 12, which passes (rev-vdW-DF2 was 1.0 decades off, too high in 10, and passes). The 43 full layers' densities were 27% off, which misses. On metals the outcome was right for 42 of 43 molecules that react on heating, and 18 of 27 that leave whole, which misses. Another 5 of its slowest cases hadn't ended. No rate was checked for a precursor of Mo, Ru or Hf, on a native oxide, or for any precursor on a layer. The SiO₂ slab isn't in its lowest form. The values here count from the slab as it was prepared, unless they say otherwise.", "definitions": "Energies are electronic ones, in eV, with no zero-point term. A binding energy, a top and a reaction energy count from the surface and the molecule apart, and are negative where they lie lower. A reaction's top is its highest saddle, or what stands in for one, and its products may lie higher still. Its barrier is that top above the whole molecule's bound state, as it's given. No barrier was searched between that state and the gas or a path's start, so the desorption barrier is taken as the binding's size. A reaction's values are those of the site where its path was followed, and its product may lie lower at another. A table of the fastest reaction's rates takes each method's own fastest at each temperature. But on a layer each reaction's way in from the gas was followed too, and gives the top where it's the harder step. A layer's loss counts from the intact layer, with any co-reactant apart. It's that of one of the better-held molecules, so a weaker one may go sooner, and the last ones later. A method that has no value for it is given r²SCAN+rVV10's in the fates. Those and the uptakes are a freshly dosed layer's, before any co-reactant. A star marks what is bound to the surface, and ·H a molecule or ligand that has taken up a hydrogen.", "rates": {"about": "Rates are by transition-state theory, from each named method's energies on r²SCAN+rVV10's structures, with a value for each temperature. The spread is the range of the methods' logarithms. rev-vdW-DF2 and optB88-vdW are close kin, so their agreement shows little. Gases are ideal, with their translation, rigid rotation, symmetry number and spin. Calculated vibrations are r²SCAN+rVV10's harmonic ones, of the whole molecule and of the surface's light atoms that it engages. A small imaginary one counts as real, and any under 50 cm⁻¹ is raised to that. Estimated vibrations come from a rule of ours, which turns a gas's rigid motions into soft vibrations and is fitted to calculated ones, so their prefactors are only typical ones. On 919 calculated states, most of them outside that fit, it misses the free energy's thermal part by 12% on average (about 13-fold in a rate at 280 °C), and by far more with bulky ligands, so it's shifted to match a like calculated state where there is one. For a bulky precursor that is bonded or reacting on an insulator's layer, that shift instead comes from fits of ours to how tightly its structure is held, made on about 4,000 calculated states. With each face left out in turn, they miss those states' thermal part by 5% on average (about threefold in a rate at 250 °C). They're less sure in the most crowded states, and at a top that is no saddle. On a conductor's layer the same fits are used, and are less sure, since they were made on insulators. They're corrected there by half of their mean miss on the clean face, for that precursor or else for others. Every site is taken to cover 0.2 nm², to match the calculated one, to ignore its neighbours and to trap each molecule that strikes it while it's empty. Desorption follows from that by detailed balance. “At once” marks a constant over kT/h, about 10¹³ s⁻¹, where this theory fails and no spread is given. A reaction's rate is how fast an unreacted site is converted for good, if that were its only reaction. A product can fall back until its by-product leaves, or until a further step uses it up, which is assumed to take a second. Only the time that a site spends unreacted is counted, so a rate can exceed that step's. A reaction with no barrier, whose product lies below the bound molecule, is taken straight from the gas, with no wait as that molecule, so its rate is an upper limit. A layer's group that leaves as a molecule counts as lost only once it's in the gas. An H atom that splits off an arriving molecule on a metal is assumed not to return. The rate includes the wait for a molecule, so it can't exceed the collisions, and methods that all reach that limit may still differ on the barrier. Tunnelling, other conformers and a weakly bound molecule's free gliding are left out, so the spread isn't the whole error. These are single steps on an ideal face, and not rates of growth.", "celsius": [150, 250, 350], "pressures_Pa": {"precursor": 10, "inhibitor": 100, "co-reactant": 100}}, "surfaces": {"Cu(111)": {"is": "bare Cu(111)", "work_function_eV": {"r²SCAN+rVV10": 4.93}}, "SiO₂": {"is": "amorphous SiO₂ with 4.1 OH per nm²", "note": "This is one patch of 1.5 nm² of one glass, whose sites differ from each other and from other patches'. It has strained small rings, and hollows about 5 Å deep.", "slab's_band_edges_from_the_vacuum_eV": {"r²SCAN+rVV10": {"highest_filled": -8.15, "lowest_empty": -1.93}, "HSE06-D3(BJ)": {"highest_filled": -9.09, "lowest_empty": -1.75}}}}, "precursor_on_the_clean_surfaces": {"Cu(111)": {"cell": "0.88 nm², 64 atoms before the gas, 4×4 k-points and 510 eV", "doubts": ["Some of these results are doubtful; see the notes after them."], "whole_molecule": {"held_by": "2 bonds between its N and the face's Cu and 4 bonds between its Zr and the face's Cu", "shortest_distances_Å": {"its N to the face's Cu": 2.04, "its Zr to the face's Cu": 2.91}, "its_most_stretched_bond": "Zr–N, by 12%", "bader_charge_of_the_bound_molecule_e": 0.05, "binding_energy_eV": {"r²SCAN+rVV10": -2.07, "rev-vdW-DF2": -1.43, "optB88-vdW": -1.67, "spread": "0.64 eV (31%)"}, "vibrations": "calculated", "desorption": {"log10_prefactor_per_second_at_250_C": 22.5, "log10_rate_constant_per_second": {"r²SCAN+rVV10": [-1.3, 3.3, 6.3], "rev-vdW-DF2": [6.3, 9.4, 11.5], "optB88-vdW": [3.4, 7.1, 9.6], "spread": [7.6, 6.1, 5.2]}}}, "fastest_reaction_by_r²SCAN+rVV10_at_250_C": {"equation": "Zr(NMe₂)₄ → C₈H₂₃N₄Zr* + H*, by C–H scission", "doubts": ["Some of these results are doubtful; see the notes after them."], "sort": "scission of one of its C–H bonds", "lengths_at_its_top_Å": {"C–H, parting": 1.68}, "bader_charge_of_the_gas's_atoms_at_its_end_e": 0.09, "reaction_energy_eV": {"r²SCAN+rVV10": -1.49, "rev-vdW-DF2": -0.93, "optB88-vdW": -1.11, "spread": "0.56 eV (38%)"}, "vibrations": "calculated and estimated", "log10_prefactor_per_second_at_250_C": 14.3, "notes_on_the_results": {"doubts": ["By r²SCAN+rVV10 at 250 °C its H could return within a second, so its rate holds only if that H is carried off.", "On its path the molecule comes near its periodic image, so the values include that contact.", "Its reaction energy is that of a lower form of the product, to which no way was calculated."]}}, "other_reactions": [{"equation": "Zr(NMe₂)₄ → Zr(NMe₂)₃* + NMe₂*", "doubts": ["Some of these results are doubtful; see the notes after them."], "r²SCAN+rVV10": {"reaction_energy_eV": -1.8}, "notes_on_the_results": {"doubts": ["At 250 °C its product mostly falls back.", "On its path the molecule comes near its periodic image, so the values include that contact.", "Its reaction energy is that of a lower form of the product, to which no way was calculated."]}}], "notes_on_the_results": {"doubts": ["The bound molecule comes within 2.7 Å of its periodic image, so its energy includes that contact."]}}}, "inhibitor_on_the_clean_surfaces": {"Cu(111)": {"cell": "0.88 nm², 64 atoms before the gas, 4×4 k-points and 540 eV", "whole_molecule": {"held_by": "no bond or hydrogen bond, going by distances", "shortest_distances_Å": {"its O to the face's Cu": 2.33}, "bader_charge_of_the_bound_molecule_e": -0.06, "binding_energy_eV": {"r²SCAN+rVV10": -0.81, "rev-vdW-DF2": -0.54, "optB88-vdW": -0.69, "spread": "0.27 eV (33%)"}, "vibrations": "calculated", "desorption": {"log10_prefactor_per_second_at_250_C": 16.5, "log10_rate_constant_per_second": {"r²SCAN+rVV10": [7.9, 9.5, 10.6], "rev-vdW-DF2": [11.1, 12.2, 12.8], "optB88-vdW": [9.3, 10.7, 11.6], "spread": [3.2, 2.7, 2.2]}}}, "fastest_reaction_by_r²SCAN+rVV10_at_250_C": {"equation": "Hacac → acac* + H*, by O–H scission", "doubts": ["Some of these results are doubtful; see the notes after them."], "sort": "scission of its O–H bond", "lengths_at_its_top_Å": {"O–H, parting": 1.39}, "bader_charge_of_the_gas's_atoms_at_its_end_e": -1.04, "vibrations": "calculated", "log10_prefactor_per_second_at_250_C": 12.7, "notes_on_the_results": {"doubts": ["By r²SCAN+rVV10 at 250 °C its H could return within a second, so its rate holds only if that H is carried off.", "Its reaction energy is that of a lower form of the product, to which no way was calculated."]}}, "other_reactions": [{"equation": "Hacac → C₅H₇O₂* + H*, by C–H scission"}]}, "SiO₂": {"whole_molecule": {"held_by": "1 hydrogen bond between its O and the face's H", "shortest_distances_Å": {"its O to the face's H": 1.67}, "bader_charge_of_the_bound_molecule_e": 0.05, "binding_energy_eV": {"r²SCAN+rVV10": -1.15, "rev-vdW-DF2": -1.07, "optB88-vdW": -1.32, "HSE06-D3(BJ)": -1.18, "ωB97M-V": -1.15, "spread": "0.25 eV (22%)"}, "vibrations": "calculated", "desorption": {"log10_prefactor_per_second_at_250_C": 18.1, "log10_rate_constant_per_second": {"r²SCAN+rVV10": [5.5, 7.9, 9.5], "rev-vdW-DF2": [6.5, 8.7, 10.2], "optB88-vdW": [3.5, 6.3, 8.2], "HSE06-D3(BJ)": [5.1, 7.6, 9.3], "ωB97M-V": [5.5, 7.9, 9.6], "spread": [3.0, 2.4, 2.0]}}}, "fastest_reaction_by_r²SCAN+rVV10_at_250_C": {"equation": "OH* + Hacac → acac* + H₂O", "doubts": ["Some of these results are doubtful; see the notes after them."], "sort": "condensation of its O–H with the face's O–H group", "lengths_at_its_top_Å": {"O–H, parting": 1.37, "Si–O, parting": 1.82, "H–O, forming": 1.07, "Si–O, forming": 1.77}, "desorption_barrier_of_the_by_product_eV": {"r²SCAN+rVV10": 0.53, "rev-vdW-DF2": 0.36, "optB88-vdW": 0.45, "HSE06-D3(BJ)": 0.33, "ωB97M-V": 0.49, "spread": "0.20 eV (38%)"}, "vibrations": "calculated", "log10_prefactor_per_second_at_250_C": 11.8, "notes_on_the_results": {"doubts": ["A stretch of its way has no located saddle, and a higher one may lie there."]}}, "other_reactions": [{"equation": "Hacac → acac* + H*, by O–H scission, opening one of the face's Si–O bonds", "notes_on_the_results": {"doubts": ["At 250 °C its product mostly falls back."]}}]}}, "inhibitor_layers": {"Cu(111)": {"form": "a layer of C₅H₇O₂ from Hacac, held by O–Cu bonds (Hacac → C₅H₇O₂* + ½ H₂)", "molecules_in_the_cell": 4, "molecules_per_nm2": 2.7, "height_Å": 4.5, "bonds_to_the_face": {"O–Cu": {"for_each_molecule": 3.8, "mean_Å": 2.13}}, "share_of_the_face_hidden_from_above": 0.86, "widest_opening_from_above_Å": 1.4, "widest_opening_with_one_missing_Å": 4.9, "energy_of_adding_the_first_eV": {"r²SCAN+rVV10": -0.77, "rev-vdW-DF2": -0.24, "optB88-vdW": -0.4, "spread": "0.53 eV (69%)"}, "loss_by_H₂O": {"equation": "C₅H₇O₂* + H₂O → Hacac + OH*", "doubts": ["An estimate of a top's vibrations is raised by 0.13 eV at 500 K, which is the median excess of the calculated ones in like losses.", "Some of these results are doubtful; see the notes after them."], "reaction_energy_with_the_by_product_in_the_gas_eV": {"r²SCAN+rVV10": 0.63, "rev-vdW-DF2": 0.44, "optB88-vdW": 0.67, "spread": "0.23 eV (37%)"}, "vibrations": "calculated and estimated", "log10_rate_per_molecule_per_second": {"r²SCAN+rVV10": [-0.1, 1.2, 2.0], "rev-vdW-DF2": [1.9, 2.4, 2.6], "optB88-vdW": [-0.7, 0.8, 1.7], "spread": [2.6, 1.6, 0.9]}, "notes_on_the_results": {"doubts": ["A constrained structure stands in for its transition state, so its rate is rough.", "This is of H₂O's binding. The face has rearranged under the bound molecule, in that 2 of its Cu–O bonds parted. The binding includes that, and no barrier to it was searched for."]}}}, "SiO₂": {"doubts": ["Some of these results are doubtful; see the notes after them."], "molecules_in_the_cell": 1, "molecules_per_nm2": 0.7, "height_Å": 4.3, "bonds_to_the_face": {"O–Si": {"for_each_molecule": 2.0, "mean_Å": 1.82}}, "hydrogen_bonds": {"the face's O–H to its O": {"for_each_molecule": 1.0, "mean_Å": 1.97}}, "share_of_the_face_hidden_from_above": 0.24, "widest_opening_from_above_Å": 8.0, "face's_protons_left_in_the_cell": {"O–H": 7}, "energy_of_adding_the_first_eV": {"r²SCAN+rVV10": -1.19, "rev-vdW-DF2": -1.0, "optB88-vdW": -1.19, "HSE06-D3(BJ)": -1.16, "ωB97M-V": -1.25, "spread": "0.25 eV (21%)"}, "notes_on_the_results": {"doubts": ["By r²SCAN+rVV10 this form wouldn't be taken up in 100 s at 100 Pa and then stay for a second, between 100 and 300 °C, so the layer may not form.", "The layer that we call full hides 24% of the face, not counting the face's own groups, and has an opening 8.0 Å wide. One more molecule can be added, and only our criterion on its energy stops the layer there."]}}}, "precursor_on_a_full_layer": {"Cu(111)": {"cell": "1.48 nm², with 164 atoms in the slab and its layer, 2×2 k-points and a cutoff of 540 eV", "not_searched": ["The products of scission of one of its C–H bonds didn't keep their bonds as DFT relaxed them."], "whole_molecule": {"held_by": "no bond or hydrogen bond, going by distances", "shortest_distances_Å": {"its Zr to an inhibitor's H": 3.17}, "height_of_its_Zr_above_the_undisturbed_layer's_highest_heavy_atom_Å": 4.1, "bader_charge_of_the_bound_molecule_e": 0.0, "binding_energy_eV": {"r²SCAN+rVV10": -0.7, "rev-vdW-DF2": -0.61, "optB88-vdW": -0.9, "spread": "0.29 eV (41%)"}, "vibrations": "estimated", "desorption": {"log10_rate_constant_per_second": {"r²SCAN+rVV10": [11.9, "at once", "at once"], "rev-vdW-DF2": ["at once", "at once", "at once"], "optB88-vdW": [9.6, 11.4, 12.6]}}}, "other_reactions": [{"equation": "Zr(NMe₂)₄ → its products* (Zr–N parted)", "doubts": ["Some of these results are doubtful; see the notes after them."], "notes_on_the_results": {"doubts": ["No barrier was found.", "At 250 °C its product mostly falls back.", "That nothing hinders its way from the gas is the learned potential's finding alone.", "The search moved inhibitors by up to 3.2 Å across the face, and the energies include that. No barrier to those moves was calculated, so the layer may block more than this shows."]}}]}, "SiO₂": "It wasn't calculated, since this layer isn't shown to stay at any of these temperatures, by any of the methods."}, "precursor_on_a_layer_with_one_molecule_missing": {"Cu(111)": {"cell": "1.48 nm², with 150 atoms in the slab and its layer, 2×2 k-points and a cutoff of 540 eV", "doubts": ["Some of these results are doubtful; see the notes after them."], "not_searched": ["The products of scission of one of its C–H bonds didn't keep their bonds as DFT relaxed them."], "whole_molecule": {"held_by": "bonding of its Zr to the face's Cu and bonding of its N to the face's Cu", "shortest_distances_Å": {"its N to the face's Cu": 2.05, "its Zr to the face's Cu": 2.87}, "height_of_its_Zr_above_the_undisturbed_layer's_highest_heavy_atom_Å": -1.0, "bader_charge_of_the_bound_molecule_e": 0.02, "binding_energy_eV": {"r²SCAN+rVV10": -1.2, "rev-vdW-DF2": -0.57, "optB88-vdW": -0.96, "spread": "0.63 eV (52%)"}, "vibrations": "estimated", "desorption": {"log10_rate_constant_per_second": {"r²SCAN+rVV10": [11.3, "at once", "at once"], "rev-vdW-DF2": ["at once", "at once", "at once"], "optB88-vdW": ["at once", "at once", "at once"]}}}, "other_reactions": [{"equation": "Zr(NMe₂)₄ → Zr(NMe₂)₃* + NMe₂*", "doubts": ["Some of these results are doubtful; see the notes after them."], "r²SCAN+rVV10": {"reaction_energy_eV": -0.87}, "notes_on_the_results": {"doubts": ["At 250 °C its product mostly falls back.", "The search moved inhibitors by up to 2.0 Å across the face, and the energies include that. No barrier to those moves was calculated, so the layer may block more than this shows."]}}], "notes_on_the_results": {"doubts": ["The search moved inhibitors by up to 2.0 Å across the face, and the energies include that. No barrier to those moves was calculated, so the layer may block more than this shows."]}}, "SiO₂": "It wasn't calculated, since this layer isn't shown to stay at any of these temperatures, by any of the methods."}, "comparison": {"about": "These are calculated steps on ideal slabs, and no forecast of whether or where a film grows, even where the methods agree. A rule that we built on such steps called 22 of 50 published cases of selective deposition rightly (44%), where always saying “no selectivity” gets 25. What follows comes from the same states as the rates above. The precursor's uptake is how often an empty site gains it for at least a second. Where the bound molecule stays that long, every collision is assumed to count, less any that a calculated saddle before that state turns back. Otherwise it's the collisions times the chance of its likeliest reaction that leaves its central atom there. It has a range where a product can fall back or carry that atom off, or where the whole molecule, if it ignored its neighbours, would fill most sites but leaves within a second, as the further step that uses that state up takes a second or no time. Where r²SCAN+rVV10 has a by-product leave within that second, its calculated exit is the further step, and gives no range. By our own criterion the inhibitor stays where a lone molecule takes the layer's form within 100 s at 100 Pa, and then can't return to the gas within a second. A form that loses an H to a metal, or an acidic one to a bare metallic nitride's N or a metal's adsorbed O (whose hop to the metal is assumed), stays instead unless it's over 0.2 eV uphill in free energy, with that H adsorbed or gone as H₂ at 0.1 Pa, and always where we lack the H's energy. The layer is then taken to be complete, unless heat removes one of its molecules, or takes one over the top of a scission on a metal (other than a β hydrogen's), within a second, which may only thin it, and the precursor then has no rate. Nor has it where a form that wouldn't last crosses such a top, or loses one of two fragments other than H, sooner than it returns to the gas. Otherwise, where no form stays the surface is taken to be clean, though a few molecules may still break there, and where only another form does, whose layer wasn't calculated, the precursor has no rate. A layer is full by our own cut-off on what a further molecule gains, and a missing molecule's site is as it was before the inhibitor came. Further bonds, cross-links and reactions of a molecule's leftover ligands are left out, and only a few sorts of loss were searched. A form that has given off a by-product is assumed not to return, though on a hydroxylated oxide it might, by taking a neighbouring OH's proton.", "the_inhibitor's_fate": {"Cu(111)": {"note": "These leave out its decomposition, which has no calculated rate.", "r²SCAN+rVV10": ["stays unless it decomposes", "stays unless it decomposes", "stays unless it decomposes"], "rev-vdW-DF2": ["doesn't stay", "doesn't stay", "doesn't stay"], "optB88-vdW": ["reacts too slowly to stay", "stays only if its by-product can't return", "doesn't stay"]}, "SiO₂": {"r²SCAN+rVV10": ["reacts too slowly to stay", "doesn't stay", "doesn't stay"], "rev-vdW-DF2": ["reacts too slowly to stay", "doesn't stay", "doesn't stay"], "optB88-vdW": ["reacts too slowly to stay", "doesn't stay", "doesn't stay"], "HSE06-D3(BJ)": ["reacts too slowly to stay", "doesn't stay", "doesn't stay"], "ωB97M-V": ["reacts too slowly to stay", "reacts too slowly to stay", "doesn't stay"]}}, "log10_of_the_precursor's_uptake_on_Cu(111)_over_that_on_SiO₂": {"without the inhibitor": {"r²SCAN+rVV10": [0.0, 0.0, 0.0], "rev-vdW-DF2": [-0.1, -1.1, -2.2], "optB88-vdW": [0.0, -0.1, -0.9], "spread": [0.1, 1.1, 2.2]}}, "at_250_C": {"the inhibitor": "By r²SCAN+rVV10, on Cu(111) the inhibitor stays unless it decomposes, and on SiO₂ it doesn't stay. On Cu(111) the layer's form lasts only if the H that it loses is carried off. On Cu(111) H₂O removes a better-held molecule of the layer in very roughly 10^-1 s (C₅H₇O₂* + H₂O → Hacac + OH*, +0.6 eV). What that leaves can differ from the calculated gap. On Cu(111) no rate is given for the layer's loss by heat. On SiO₂ the inhibitor would react in about 10^3.6 s, so a longer dose or a slightly lower barrier would leave some of it. By rev-vdW-DF2, on Cu(111) it doesn't stay.", "without the inhibitor": "By r²SCAN+rVV10, on Cu(111) the precursor is taken up by reacting (Zr(NMe₂)₄ → C₈H₂₃N₄Zr* + H*, by C–H scission), at about 10^4 s⁻¹. On Cu(111) that holds only if the H that it loses doesn't return. On SiO₂ the precursor is taken up by reacting (O–H* + Zr(NMe₂)₄ → O–Zr(NMe₂)₃* + HNMe₂, with further changes of bonds), at about 10^4 s⁻¹. On SiO₂ DFT didn't search for a barrier on the way to that path's start, so the rate may be too high. Its calculated uptake is within tenfold on the two by r²SCAN+rVV10 and optB88-vdW, but at least tenfold faster on SiO₂ by rev-vdW-DF2. It's over 1 s⁻¹ on both by all 3 methods."}}, "run_times": {"about": "Measured hours of all the calculations that this pair draws on, most of which other records share. A card is a GPU.", "programs": ["dft", "dft", "PET-MAD-S 1.6.0", "dft-python", "simple-dftd3 1.7"], "r²SCAN+rVV10": {"core_hours": 1658.22}, "rev-vdW-DF2": {"core_hours": 191.95}, "optB88-vdW": {"core_hours": 219.03}, "HSE06-D3(BJ)": {"core_hours": 6.42, "card_hours": 0.06}, "ωB97M-V": {"core_hours": 11.56, "card_hours": 0.12}, "searches, and other runs": {"core_hours": 689.87, "card_hours": 0.32}}}